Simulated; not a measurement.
{"formula": "Ti4PdBi", "space_group": "C2/m", "property": "relaxed structure and formation energy", "method": {"name": "r²SCAN", "program": "our DFT code", "known_error": "On alloys and other crystals with few anions or none in our tests, it missed measured formation enthalpies by 0.05 eV per atom and volumes by 1.5% on average. Its competing phases and elements may have used any of our builds. Put on one zero, their energies agreed within 0.13 meV per atom in nine of ten, but about one magnetic run in fifty ended in another state."}, "notes": ["A learned potential took the relaxation's first steps, and DFT finished it. No distortion of lower symmetry was looked for, except any that an order of spins or orbitals brings, so the crystal may be unstable against one.", "The values with spin–orbit coupling rest on a further run, with no atom moved and the spins started along c. All the others leave it out. In our tests on six compounds, our DFT code and VASP differed by 0.01 eV per atom on average in the coupling's effect on the formation energy.", "The hull is built from a list of measured and predicted phases of these elements, in the same method. Most of those were relaxed by a learned potential and then loosely by DFT, which in a few left the potential's cell as it was.", "In our tests the cohesive energies of 22 transition metals missed by 0.4 eV per atom on average, and a compound carries its elements' errors in proportion.", "Without spin–orbit coupling, which lowers free atoms of Tl, Pb, Bi and Po, the cohesive energy is too high.", "The states at the Fermi level are averaged over about 0.1 eV.", "A label such as Ti1 counts that element's sites, in the structure's order.", "The formation energy is relative to ω-Ti (lower in r²SCAN than its usual form), fcc Pd (ferromagnetic in r²SCAN, unlike the real metal; the moments lower that metal by about 10 meV per Pd atom) and rhombohedral Bi.", "Our list of phases has no other structure of this formula, so none was compared."], "caution": "Some of these results are doubtful; see the notes after them.", "structure": {"cell": {"a": 9.989, "b": 3.39, "c": 6.635, "beta": 108.78}, "sites": [["Ti", "4i", 0.3271, 0, 0.6832], ["Ti", "4i", 0.338, 0, 0.1458], ["Pd", "2a", 0, 0, 0], ["Bi", "2c", 0, 0, 0.5]], "relaxed_in": "r²SCAN", "before_relaxation": {"source": "a calculated one from the Alexandria database", "space_group": "C2/m", "cell": {"a": 10.076, "b": 3.382, "c": 6.686, "beta": 108.86}, "sites": [["Ti", "4i", 0.3266, 0, 0.6833], ["Ti", "4i", 0.3368, 0, 0.1455], ["Pd", "2a", 0, 0, 0], ["Bi", "2c", 0, 0, 0.5]]}}, "values": {"formation_energy_eV_per_atom": -0.253, "energy_above_hull_meV_per_atom": 98, "cohesive_energy_eV_per_atom": 4.44, "band_gap_eV": 0.0, "states_at_fermi_level_per_eV_per_atom": 0.87, "unenhanced_sommerfeld_coefficient_mJ_per_K2_per_mol_of_atoms": 2.05, "density_g_per_cm3": 7.91, "volume_Å3_per_atom": 17.73, "magnetic_order": "ferromagnetic", "kind_of_order_is_decided_in_this_method": false, "net_moment_μB_per_formula_unit": 0.64, "formation_energy_with_spin_orbit_eV_per_atom": -0.234, "band_gap_with_spin_orbit_eV": 0.0, "states_at_fermi_level_with_spin_orbit_per_eV_per_atom": 0.88, "dimensions_of_bonding": 3, "is_polar": false, "nearest_neighbours_Å": {"Ti–Pd": 2.73, "Ti–Bi": 2.93}, "neighbours": {"Ti1": "2 Pd at 2.82 Å, 8 Ti at 2.84 to 3.39 Å and 3 Bi (2 at 2.95 and 1 at 3.10 Å)", "Ti2": "3 Pd (2 at 2.73 and 1 at 3.20 Å), 8 Ti at 2.74 to 3.39 Å and 2 Bi at 2.93 Å", "Pd": "10 Ti (4 at 2.73, 4 at 2.82 and 2 at 3.20 Å) and 2 Bi at 3.32 Å", "Bi": "10 Ti (4 at 2.93, 4 at 2.95 and 2 at 3.10 Å), 2 Pd at 3.32 Å and 2 Bi at 3.39 Å"}, "shortest_distances_of_other_pairs_Å": {"Pd–Pd": 3.39}, "lowest_mixture_of_other_formulas": [{"formula": "Ti2Bi", "space_group": "I4/mmm", "share_of_atoms": 0.5, "formation_energy_eV_per_atom": -0.248, "structure_is_from": "the Materials Project"}, {"formula": "Ti2Pd", "space_group": "I4/mmm", "share_of_atoms": 0.5, "formation_energy_eV_per_atom": -0.453, "structure_is_from": "the Materials Project"}], "energy_above_that_mixture_meV_per_atom": 98}, "notes_on_the_results": {"notes": ["The magnetic order is undecided, since the lowest states are too close to rank with confidence. DFT often gives a metal weak moments that the real one lacks, so this one's may not be real."]}, "run_times": {"relaxation_and_ground_state": ["The learned potential PET-MAD, first guess at the structure, which DFT may not use (6 atoms): 12 s on 4 vCPUs (AMD EPYC).", "Our DFT code, r²SCAN single point, 9 runs (6 atoms): from 8 s (288 k-points, light settings) to 28 s (972 k-points) on 4 vCPUs (AMD EPYC), summing to 2.6 min.", "Our DFT code, r²SCAN single point, 4 runs (spin-polarised): from 9 s to 21 s (both of those: 12 atoms, 144 k-points, light settings) on 16 vCPUs (AMD EPYC), summing to 63 s.", "Our DFT code, r²SCAN relaxation, 2 runs (6 atoms, 6 steps): 14 s (392 k-points, spin-polarised) and 18 s (972 k-points) on 16 vCPUs (AMD EPYC).", "Our DFT code, r²SCAN single point with band energies (6 atoms, 972 k-points, bands at 516 k-points, spin-polarised): 23 s on 16 vCPUs (AMD EPYC).", "Our DFT code, r²SCAN single point with density of states (6 atoms, 225 k-points, 1,800-point k-mesh for the density of states, spin-polarised): 11 s on 16 vCPUs (AMD EPYC).", "Our DFT code, r²SCAN+SOC single point with density of states (6 atoms, 225 k-points, 1,800-point k-mesh for the density of states): 42 s on 16 vCPUs (AMD EPYC).", "Together these used 57 vCPU-minutes."]}}